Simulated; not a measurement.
{"formula": "FrFe(SeO4)2", "space_group": "R-3", "property": "refractive index and optical absorption", "method": {"name": "r²SCAN+U by independent particles, moved to HSE06's gap, without excitons, local fields, phonons or spin–orbit coupling", "program": "dft", "known_error": "We have no test on magnets, and in our tests on 54 other crystals with direct gaps over 1.2 eV, it missed the refractive index measured below the gap by 3% on average."}, "notes": ["In a magnet one shift for all transitions is crude, and those within an ion's own shell, which colour many such crystals, are missing.", "The onsets share the error of HSE06's gap. In our tests on 44 magnetic insulators of 3d metals, HSE06 missed the measured gap, mostly an edge of absorption, by 0.7 eV on average, and was usually too wide.", "The remaining notes are on the crystal's structure and ground state.", "Rough estimates, from structures that learned potentials relaxed, put some other structures of this formula higher, and DFT didn't calculate them.", "Nearly all the compounds of Fr from which the hull is built are copies of like elements' compounds, so a missing competing phase is likelier than usual.", "In our tests on oxides, the gap in r²SCAN with a U missed measured ones by 0.5 eV on average, and was about as often too wide as too narrow.", "r²SCAN+U can choose the wrong magnetic order, or give one to a crystal that really has none."], "caution": "Some of these results are doubtful; see the notes after them.", "values": {"refractive_index_at_long_wavelengths": 1.75, "electronic_permittivity": 3.07, "refractive_index_at_589_nm": 1.79, "refractive_index_at_589_nm_by_polarisation": {"across c": 1.79, "along c": 1.78}, "birefringence_at_long_wavelengths": 0.011, "birefringence_at_589_nm": 0.013, "abbe_number": 27, "onset_of_direct_absorption_at_1_per_μm_eV": 4.05, "onset_above_band_gap_eV": 0.05, "onset_of_direct_absorption_at_10_per_μm_eV": 4.3, "direct_absorption_at_589_nm_per_μm": 0, "efficiency_of_an_ideal_solar_cell_0.5_μm_thick_by_direct_absorption_percent": 0.0}, "structure": {"cell": {"a": 5.056, "c": 27.849}, "sites": [["Fr", "3a", 0, 0, 0], ["Fe", "3b", 0, 0, 0.5], ["Se", "6c", 0, 0, 0.2281], ["O", "6c", 0, 0, 0.2863], ["O", "18f", 0.0076, 0.3751, 0.8757]], "relaxed_in": "r²SCAN+U (U = 2.5 eV on Fe)", "starting_structure": "a guess, made by putting other elements into another crystal's structure, with its cell estimated from like compounds, by learned potentials and a fit to DFT's volumes"}, "ground_state": {"method": "r²SCAN+U", "program": "dft", "energy_above_hull_meV_per_atom": 0, "magnetic_order": "antiferromagnetic", "kind_of_order_is_decided_in_this_method": false}, "notes_on_the_results": {"notes": ["Every transition is moved up by 1.12 eV, which makes the least direct gap 4.04 eV, as in HSE06. The band gap in HSE06 is 4.01 eV, and without phonons nothing is absorbed between the two.", "The transition across r²SCAN+U's least direct gap is forbidden or nearly so: its Kane energy 2|p|²/m is under 0.01 eV. No transition at that point up to 3.0 eV higher has a mean Kane energy of 1 eV.", "Some polarisation reaches 1 per μm at 4.04 eV, and at 4.13 eV all of them do, a spread of 0.09 eV. By axis, it is first reached at 4.05 eV across c and 4.06 eV along c.", "Up to 11 eV, the mean ε₂, smoothed by 0.1 eV, has 5 peaks, of which the lowest in energy and the most prominent are 1.7 at 4.5 eV, 1.5 at 5.2 eV, 2.2 at 7.4 eV and 3.3 at 10.5 eV.", "The order of its spins splits polarisations that the given structure makes alike, so the spread of the onsets is unsure, and the birefringence may owe something to that order.", "The remaining notes are on the crystal's structure and ground state.", "The magnetic order is undecided, since the lowest states are too close to rank with confidence.", "The gap depends on the order: in r²SCAN+U and on the same k-points, another state, with a net moment of 5.0 μB per formula unit, has a gap that is 0.10 eV narrower."]}, "run_times": {"this_property": ["HSE06 single point with band energies (24 atoms, 12 k-points, bands at 3 k-points, spin-polarised): 25 s on 32 vCPUs (AMD EPYC).", "r²SCAN+U single point with independent-particle optics, 2 runs (24 atoms, 128 k-points, spin-polarised): 99 s (1 k-point for the optics, 51 empty bands) and 68 min (93 empty bands, k·p interpolation between the k-points) on 16 vCPUs (AMD EPYC).", "Together these used 19 vCPU-hours."]}}